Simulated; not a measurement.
{"formula": "C20H20Cl2N4PtS4", "space_group": "P-1", "property": "Bader charges", "method": {"name": "r²SCAN+rVV10, with Bader's analysis of the density", "program": "our DFT code", "known_error": "In our tests on over 100 crystals, our DFT code's and VASP's mean charges of an element differed by 0.01 e in the median, and by about 0.3 e at most, in perchlorates, where our DFT code's match a calculation with all the electrons."}, "notes": ["Sites are numbered by element in the order of the structure's list, and are given only where an element's atoms differ by 0.05 e or more.", "A Bader charge is not an oxidation state: in a salt it's usually smaller, and in an alloy it also counts how the atoms share the space.", "Our own script averages the atoms' charges, and gives any maximum of the density on a bond between two like atoms of a non-metal or metalloid to those atoms.", "The values leave out spin–orbit coupling.", "The remaining notes are on the crystal's structure and ground state.", "In a crystal of molecules, the gap in r²SCAN+rVV10 was typically 35 to 45% narrower than by G₀W₀ in our tests."], "structure": {"cell": {"a": 8.07, "b": 8.884, "c": 10.042, "alpha": 100.31, "beta": 115.68, "gamma": 104.33}, "sites": [["N", "2i", 0.2022, 0.968, 0.3654], ["N", "2i", 0.4115, 0.3399, 0.1667], ["H", "2i", 0.1759, 0.0638, 0.3236], ["H", "2i", 0.1871, 0.5839, 0.2622], ["H", "2i", 0.1558, 0.4955, 0.896], ["H", "2i", 0.1768, 0.3288, 0.6757], ["H", "2i", 0.2862, 0.1197, 0.5816], ["H", "2i", 0.303, 0.6319, 0.5381], ["H", "2i", 0.3016, 0.297, 0.1933], ["H", "2i", 0.3575, 0.9068, 0.7115], ["H", "2i", 0.4121, 0.7676, 0.0649], ["H", "2i", 0.4685, 0.4505, 0.6444], ["Pt", "1a", 0, 0, 0], ["C", "2i", 0.1704, 0.8235, 0.2683], ["C", "2i", 0.2126, 0.7021, 0.3356], ["C", "2i", 0.269, 0.9986, 0.52], ["C", "2i", 0.2787, 0.7305, 0.4923], ["C", "2i", 0.3085, 0.882, 0.5883], ["C", "2i", 0.2785, 0.541, 0.8771], ["C", "2i", 0.2906, 0.4466, 0.756], ["C", "2i", 0.4169, 0.2439, 0.0485], ["C", "2i", 0.4225, 0.6927, 0.9733], ["C", "2i", 0.449, 0.5102, 0.7376], ["S", "2i", 0.0829, 0.7839, 0.0719], ["S", "2i", 0.2433, 0.0517, 0.9309], ["Cl", "2i", 0.1811, 0.3035, 0.3456]], "relaxed_in": "r²SCAN+rVV10", "starting_structure": "a measured one from the Crystallography Open Database"}, "values": {"mean_charges_e": {"N": -1.35, "H": 0.19, "Pt": 0.27, "C": 0.14, "S": 0.02, "Cl": -0.76}, "charges_of_unlike_sites_e": {"H1": 0.51, "H2": 0.11, "H3": 0.09, "H4": 0.08, "H5": 0.11, "H6": 0.11, "H7": 0.5, "H8": 0.1, "H9": 0.1, "H10": 0.15, "C1": 0.26, "C2": 0.0, "C3": 0.45, "C4": -0.02, "C5": 0.03, "C6": -0.01, "C7": 0.03, "C8": 0.26, "C9": 0.01, "C10": 0.43}, "mean_basin_volumes_Å3": {"N": 13.5, "H": 5.6, "Pt": 20.3, "C": 11.0, "S": 26.4, "Cl": 35.4}}, "ground_state": {"method": "r²SCAN+rVV10", "program": "our DFT code", "energy_above_hull_meV_per_atom": 198, "magnetic_order": "none"}, "notes_on_the_results": {"notes": ["The remaining notes are on the crystal's structure and ground state.", "Its volume ends 8% smaller than in the measured structure from which it began. The calculation leaves out thermal and zero-point expansion."]}, "run_times": {"this_property": ["Our DFT code, r²SCAN+rVV10 single point with Bader charges (51 atoms, 72 k-points): 46 s on 16 vCPUs (Intel Xeon)."]}}